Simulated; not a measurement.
{"formula": "Fe2Ni5Al", "space_group": "I4/mmm", "property": "magnetic ground state among collinear orders", "method": {"name": "r²SCAN", "program": "dft", "known_error": "On metals of V to Ni other than oxides and halides in our tests, it told rightly whether a magnet has a net moment or is an antiferromagnet in 82 of 96, made strong magnets' net moments 14% too large on average, and gave moments to 13 of 22 that have no magnetic order. Its competing phases and elements may have used any of our builds. Put on one zero, their energies agreed within 0.13 meV per atom in nine of ten, but about one magnetic run in fifty ended in another state."}, "notes": ["The moments are spins alone, and a site's is that within a sphere whose radius is about 0.4 of its atom's shortest bond.", "A label such as Ni1 counts that element's sites, in the structure's order.", "Moments that are too large can reverse the polarisation's sign, as they do in iron.", "r²SCAN puts the magnetic metals Cr, Fe and Co too low in energy beside many of their compounds, so one that has been made can seem unstable, most of all where that element is among its competing phases.", "In our tests r²SCAN made most magnetic metals' net moments too large, a few by over half. A weak moment can be several times too large, and even a large one may not be real."], "caution": "Some of these results are doubtful; see the notes after them.", "values": {"magnetic_order": "ferromagnetic", "kind_of_order_is_decided_in_this_method": true, "net_moment_μB_per_formula_unit": 7.9, "magnetisation_T": 1.04, "site_moments_μB": {"Fe": 2.96, "Ni1": 0.31, "Ni2": 0.56, "Al": -0.04}, "spin_polarisation_at_fermi_level_percent": -37, "list_of_orders": [{"order": "parallel spins", "energy_meV_per_magnetic_atom": 0}, {"order": "spins opposed in none of the Fe–Fe pairs at 2.51 Å and half at 6.97 Å", "energy_meV_per_magnetic_atom": 5.4}, {"order": "spins opposed in none of the Fe–Fe pairs at 2.51 Å and all at 6.97 Å", "energy_meV_per_magnetic_atom": 11.2}, {"order": "spins opposed in 1/4 of the Fe–Fe pairs at 2.51 Å and all at 6.97 Å", "energy_meV_per_magnetic_atom": 78}, {"order": "spins opposed in all of the Fe–Fe pairs at 2.51 Å and all at 6.97 Å", "energy_meV_per_magnetic_atom": 112}]}, "structure": {"cell": {"a": 3.554, "c": 14.037}, "sites": [["Fe", "4e", 0, 0, 0.2516], ["Ni", "2a", 0, 0, 0], ["Ni", "8g", 0, 0.5, 0.1251], ["Al", "2b", 0, 0, 0.5]], "relaxed_in": "r²SCAN", "starting_structure": "a calculated one from the Alexandria database"}, "ground_state": {"method": "r²SCAN", "program": "dft", "energy_above_hull_meV_per_atom": 23}, "notes_on_the_results": {"notes": ["By their coarse meshes of k-points, the list's energies can be several meV off.", "The polarisation is averaged over about 0.1 eV, and is negative since it favours the minority spin.", "This is the lowest state found from 13 collinear starts. The list's distances and energies, per magnetic atom, are from rougher runs with fewer k-points, on the structure relaxed from parallel spins. With the two compared states relaxed and with the full k-points, the best other state of short period (spins opposed in none of the pairs at 2.51 Å and all at 6.97 Å) lies 11.0 meV per magnetic atom higher. An order that turns over less often, as with two layers up and two down, or unevenly, as with one spin in four, lies closer to parallel spins, at +5.5 meV per magnetic atom with the full k-points, but isn't counted as the best other state. The list leaves out further states, from +102 up. The atoms that count as magnetic here are all of the Fe and 4/5 of the Ni."]}}